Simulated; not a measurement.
{"material": "AlN with In on 8.33% of the cation sites, as a (0001) film at -1% biaxial strain", "series": ["AlN with 4 X on cation sites, in a cell of 48 formula units, as a film at -1% strain: the element X changes", "AlN with 4 In on cation sites, in a cell of 48 formula units, as a film: the strain changes", "AlN with n In on cation sites, in a cell of 48 formula units, as a film at -1% strain: the number n changes"], "method": "Plane-wave PAW DFT in our DFT code, with static nuclei, in a neutral periodic cell of 48 formula units, Al44In4N48. Structures were searched with the learned potential PET-MAD, which also proposed the steps, and relaxed on r²SCAN+rVV10's forces at the k-point (¼, ¼, ¼). Values in r²SCAN, PBEsol and LDA are each relaxed again in that functional, on its own lattice, and HSE06's are single points on the r²SCAN+rVV10 structures. Energies, gaps and charges are taken on four k-points that include Γ, after a search for lower electronic states, which also tries spin in the main method, and in the others if the gap is narrow. A gap is between the last filled and the first empty level there, a defect's included. The smooth cutoff is centred at 570 eV, or 510 eV in HSE06. The film is a bulk cell with no surfaces, whose plane is held at this strain from the same composition's stress-free wurtzite phase (positive is tensile). Its height is free. The cations are in one fixed quasi-random arrangement. Coordinations are Hoppe's effective ones, with their weighted bond lengths. The dopants' and vacancies' sites aren't searched again in the reversed state, so it can differ in energy. Uniform reversal is a climbing elastic band on which the columns of atoms along c are held in step. The atoms are otherwise free. A barrier is its top over the starting state. That top wasn't tested for a second unstable direction, so a lower way may lie beside it. The polarisation is half the charge that a reversal moves along c, by Berry phases. Those phases, and the images' and the reversed state's energies, are at (¼, ¼, ¼). The steepest slope is the field along c at which the band's own path would run downhill throughout. Nothing is relaxed in a field, so it only estimates the intrinsic coercive field. Real films switch by nuclei and moving walls, at lower fields. The free path holds no atoms, and its barrier depends on the cell's size. It was searched with PET-MAD, on which its way between the saddles rests. The other methods have only the saddle that is highest in the main one.", "known_errors": ["The checks against measurements give mean differences, for r²SCAN+rVV10 unless another method is named. Our marks were set beforehand. A value's is in brackets, and changes between compositions or stresses have to be within 50% of their size, with 80% going the right way.", "The polarisation, against the remanent one of AlScN, AlBN, AlYN, AlGdN, GaScN and ZnMgO films: 7% off on 15 values (mark 10%); the changes are 37% off; 6 of 6 go the right way. This met our marks.", "The steepest slope of a uniform reversal's energy against its polarisation, in stress-free cells, against alloy films' coercive fields: 4.0 times as large on 9 values (mark 50%). This missed our marks. In clamped AlScN it's 6 times. Films switch by nuclei and moving walls.", "That slope's relative changes, against those of coercive fields: the changes are 39% off; 12 of 14 go the right way. This met our marks.", "Barriers have no measured values. Other dopants weren't checked, nor the effects of vacancies.", "VASP's r²SCAN+rVV10 differs by 1% on 6 barriers (of 228 meV per formula unit on average).", "In undoped crystals, on 24 barriers (of 409 meV per formula unit on average), the differences from the RPA are 3% for r²SCAN+rVV10, 4% for r²SCAN, 8% for PBEsol, 4% for LDA and 2% for HSE06.", "The free path is searched twice, the second time harder, and the lower sound one is kept. ", "Our DFT code warns that the Berry phases' mesh is coarse, but 2×2×4 k-points changed 7 polarisations by 0.2% at most.", "Another quasi-random arrangement of the dopants changed 12 uniform barriers by 4% on average, and 19 meV per formula unit at most."], "starting_state": {"r²SCAN+rVV10": {"a_A": 3.107, "c_A": 5.065, "c_over_a": 1.63, "mean_u": 0.3784, "least_and_most_buckling_of_a_column_A": [0.51, 0.67], "volume_per_cation_site_A3": 21.17, "by_element": {"Al": {"coordination": 4.0, "bond_A": 1.885, "bader_charge_e": 2.5}, "In": {"coordination": 4.0, "bond_A": 2.096, "bader_charge_e": 1.55}, "N": {"coordination": 3.9, "bond_A": 1.893, "bader_charge_e": -2.42}}, "mean_stress_in_the_plane_GPa": -4.9}, "gap_eV": {"r²SCAN+rVV10": 4.15, "HSE06": 4.94}}, "uniform_reversal": {"by the layered hexagonal structure": {"motion": "Each buckled layer flattens, and buckles the other way.", "barrier_meV_per_formula_unit": {"r²SCAN+rVV10": 554.3, "r²SCAN": 555.5, "PBEsol": 516.1, "LDA": 532.4, "HSE06": 548.3}, "polarisation_uC_per_cm2": {"r²SCAN+rVV10": 137.3, "r²SCAN": 136.9, "PBEsol": 136.5, "LDA": 138.9}, "steepest_slope_as_a_field_there_and_back_MV_per_cm": {"r²SCAN+rVV10": [43.7, 43.7], "r²SCAN": [43.7, 43.8], "PBEsol": [40.6, 40.6], "LDA": [42.3, 42.4]}, "reversed_state's_energy_meV_per_formula_unit": {"r²SCAN+rVV10": 0.1, "r²SCAN": 0.1, "PBEsol": 0.0, "LDA": 0.0}, "r²SCAN+rVV10": {"anions'_mean_travel_against_the_cations_A": 1.232, "effective_charge_of_an_anion_over_that_travel_e": -2.95, "images": {"charge_switched_uC_per_cm2": [0.0, 7.9, 21.3, 42.0, 70.5, 103.3, 137.2, 171.0, 203.8, 232.6, 253.4, 266.6, 274.5], "energy_meV_per_formula_unit": [0.0, 26.0, 97.5, 214.5, 370.3, 504.3, 554.6, 504.8, 371.7, 214.2, 96.9, 26.0, 0.1], "largest_force_left_eV_per_A": 0.04}}, "top": {"r²SCAN+rVV10": {"a_A": 3.107, "c_A": 4.587, "c_over_a": 1.476, "mean_u": 0.5, "least_and_most_buckling_of_a_column_A": [0.0, 0.0], "volume_per_cation_site_A3": 19.17, "by_element": {"Al": {"coordination": 3.3, "bond_A": 1.793, "bader_charge_e": 2.52}, "In": {"coordination": 3.7, "bond_A": 2.019, "bader_charge_e": 1.64}, "N": {"coordination": 3.2, "bond_A": 1.8, "bader_charge_e": -2.45}}, "mean_stress_in_the_plane_GPa": -40.2}, "gap_eV": {"r²SCAN+rVV10": 3.56, "HSE06": 4.29}}}}, "lowest_free_path_found": {"search": "PET-MAD relaxed 10 paths, towards 1 reversed state. The one that was kept, by its r²SCAN+rVV10 top, began as the route by the layered hexagonal structure, taken by single columns. It has 22 high summits in PET-MAD, of which r²SCAN+rVV10 refined 1.", "barrier_meV_per_formula_unit": {"r²SCAN+rVV10": 97.5, "r²SCAN": 92.9, "PBEsol": 95.7, "LDA": 99.8, "HSE06": 93.2}, "r²SCAN+rVV10": {"barrier_eV_per_cell": 4.68, "barrier_over_the_lowest_uniform_one": 0.18, "columns_at_the_top": {"under a fifth of the way": 10, "on their way": 1, "over four fifths of the way": 13}}, "top": {"r²SCAN+rVV10": {"a_A": 3.107, "c_A": 5.164, "c_over_a": 1.662, "mean_u": 0.5181, "least_and_most_buckling_of_a_column_A": [-0.69, 0.71], "volume_per_cation_site_A3": 21.58, "by_element": {"Al": {"coordination": 3.9, "bond_A": 1.877, "bader_charge_e": 2.5}, "In": {"coordination": 4.0, "bond_A": 2.092, "bader_charge_e": 1.57}, "N": {"coordination": 3.8, "bond_A": 1.885, "bader_charge_e": -2.42}}, "mean_stress_in_the_plane_GPa": -6.0}, "gap_eV": {"r²SCAN+rVV10": 3.57, "HSE06": 4.33}}}, "changes": {"from": "AlN with In on 8.33% of the cation sites, as a (0001) film at 0% biaxial strain", "the barrier to uniform reversal by the layered hexagonal structure, in meV per formula unit": {"r²SCAN+rVV10": 81.2, "r²SCAN": 78.9, "PBEsol": 79.5, "LDA": 83.3, "HSE06": 79.7, "methods_agree_on_the_sign": "yes"}, "the barrier on the lowest free path found, in meV per formula unit": {"r²SCAN+rVV10": 4.0, "r²SCAN": 3.6, "PBEsol": 4.1, "LDA": 4.2, "HSE06": 3.6, "methods_agree_on_the_sign": "yes"}, "the polarisation that reverses by the layered hexagonal structure, in μC/cm²": {"r²SCAN+rVV10": 4.8, "r²SCAN": 4.7, "PBEsol": 4.8, "LDA": 5.0, "methods_agree_on_the_sign": "yes"}}, "r²SCAN+rVV10_structure_at_the_top_by_the_layered_hexagonal_structure": {"cell_A": [[9.321, 0.0, 0.0], [0.0, 10.763, 0.0], [0.0, 0.0, 9.174]], "fractional_positions": {"Al": "0.9992 0.0012 0.9711; 0.1654 0.2506 0.9725; 0.0017 0.1672 0.2141; 0.1642 0.4176 0.2101; 0.9944 0.0021 0.4683; 0.1615 0.2497 0.4658; 0.0002 0.1676 0.7247; 0.1610 0.4149 0.7282; 0.9985 0.4998 0.9668; 0.1637 0.7500 0.9685; 0.0028 0.6651 0.2152; 0.1637 0.9149 0.2109; 0.9939 0.5001 0.4729; 0.1601 0.7492 0.4716; 0.9999 0.6651 0.7253; 0.1620 0.9166 0.7283; 0.3316 0.9994 0.9701; 0.5013 0.2471 0.9779; 0.3305 0.1677 0.2075; 0.4993 0.4125 0.2137; 0.5058 0.2457 0.4580; 0.3291 0.1635 0.7309; 0.3322 0.5006 0.9705; 0.5001 0.7517 0.9618; 0.3294 0.6684 0.2068; 0.4994 0.9217 0.2103; 0.5040 0.7516 0.4801; 0.3299 0.6734 0.7330; 0.5016 0.9186 0.7302; 0.6688 0.9996 0.9672; 0.8340 0.2491 0.9726; 0.6692 0.1647 0.2131; 0.8377 0.4125 0.2140; 0.6733 0.0010 0.4729; 0.8343 0.2492 0.4656; 0.6716 0.1623 0.7249; 0.8371 0.4136 0.7248; 0.6687 0.4991 0.9689; 0.8349 0.7512 0.9628; 0.8358 0.9211 0.2168; 0.6747 0.4997 0.4694; 0.8364 0.7517 0.4796; 0.6693 0.6703 0.7231; 0.8365 0.9180 0.7238", "In": "0.3320 0.9996 0.4694; 0.5000 0.4120 0.7183; 0.3314 0.5026 0.4683; 0.6669 0.6693 0.2204", "N": "0.0010 0.0030 0.2142; 0.1656 0.2515 0.2120; 0.9992 0.1656 0.4699; 0.1486 0.4106 0.4661; 0.0001 0.0028 0.7252; 0.1664 0.2499 0.7262; 0.9998 0.1671 0.9688; 0.1650 0.4168 0.9725; 0.9986 0.5008 0.2143; 0.1649 0.7490 0.2124; 0.9986 0.6635 0.4751; 0.1472 0.9102 0.4670; 0.9988 0.4995 0.7253; 0.1625 0.7521 0.7277; 0.9984 0.6655 0.9655; 0.1643 0.9164 0.9723; 0.3304 0.0011 0.2078; 0.5003 0.2451 0.2122; 0.3324 0.1844 0.4662; 0.5172 0.4097 0.4552; 0.3300 0.9970 0.7317; 0.5009 0.2284 0.7233; 0.3318 0.1670 0.9723; 0.4998 0.4152 0.9768; 0.3331 0.5010 0.2076; 0.4834 0.7601 0.2139; 0.3328 0.6865 0.4735; 0.5182 0.9125 0.4755; 0.3168 0.5086 0.7316; 0.5002 0.7510 0.7281; 0.3326 0.6686 0.9665; 0.5008 0.9189 0.9648; 0.6677 0.9990 0.2137; 0.8355 0.2474 0.2186; 0.6705 0.1645 0.4644; 0.8344 0.4136 0.4696; 0.6702 0.9981 0.7265; 0.8335 0.2487 0.7197; 0.6691 0.1659 0.9737; 0.8346 0.4141 0.9691; 0.6693 0.4851 0.2123; 0.8513 0.7595 0.2230; 0.6686 0.6658 0.4819; 0.8340 0.9168 0.4729; 0.6826 0.5068 0.7257; 0.8364 0.7526 0.7193; 0.6678 0.6677 0.9612; 0.8345 0.9165 0.9677"}}, "run_times": ["one route's r²SCAN+rVV10 relaxations and elastic bands in our DFT code, with starts and steps from PET-MAD (96 atoms): 439 s on 8 vCPUs (AMD EPYC).", "a search for paths with PET-MAD, and its r²SCAN+rVV10 saddles in our DFT code, 2 runs (96 atoms): 6,505 to 13,140 s each on 8 vCPUs (Intel Xeon).", "r²SCAN+rVV10 single points in our DFT code, with a search for lower electronic states and Bader charges (96 atoms): 197 s on 8 vCPUs (AMD EPYC).", "the phases, bands and saddle relaxed again in r²SCAN, in our DFT code, with steps from PET-MAD (96 atoms): 364 s on 8 vCPUs (AMD EPYC).", "r²SCAN single points in our DFT code, with a search for lower electronic states (96 atoms): 55 s on 8 vCPUs (AMD EPYC).", "the phases, bands and saddle relaxed again in PBEsol, in our DFT code, with steps from PET-MAD (96 atoms): 261 s on 8 vCPUs (AMD EPYC).", "PBEsol single points in our DFT code, with a search for lower electronic states (96 atoms): 70 s on 8 vCPUs (Intel Xeon).", "the phases, bands and saddle relaxed again in LDA, in our DFT code, with steps from PET-MAD (96 atoms): 350 s on 8 vCPUs (Intel Xeon).", "LDA single points in our DFT code, with a search for lower electronic states (96 atoms): 58 s on 8 vCPUs (Intel Xeon).", "HSE06 single points in our DFT code, with a search for lower electronic states (96 atoms): 457 s on 16 vCPUs (Intel Xeon).", "r²SCAN+rVV10 single points in our DFT code, with a search for lower electronic states and Berry phases (96 atoms): 335 s on 8 vCPUs (Intel Xeon).", "r²SCAN single points in our DFT code, with a search for lower electronic states and Berry phases (96 atoms): 242 s on 8 vCPUs (Intel Xeon).", "PBEsol single points in our DFT code, with a search for lower electronic states and Berry phases (96 atoms): 87 s on 8 vCPUs (Intel Xeon).", "LDA single points in our DFT code, with a search for lower electronic states and Berry phases (96 atoms): 135 s on 8 vCPUs (Intel Xeon)."]}